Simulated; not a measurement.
{"formula": "C14H12ClNO", "space_group": "Pc", "property": "Bader charges", "method": {"name": "r²SCAN+rVV10, with Bader's analysis of the density", "program": "our DFT code", "known_error": "In our tests on over 100 crystals, our DFT code's and VASP's mean charges of an element differed by 0.01 e in the median, and by about 0.3 e at most, in perchlorates, where our DFT code's match a calculation with all the electrons."}, "notes": ["Sites are numbered by element in the order of the structure's list, and are given only where an element's atoms differ by 0.05 e or more.", "A Bader charge is not an oxidation state: in a salt it's usually smaller, and in an alloy it also counts how the atoms share the space.", "Our own script averages the atoms' charges, and gives any maximum of the density on a bond between two like atoms of a non-metal or metalloid to those atoms.", "The remaining notes are on the crystal's structure and ground state.", "In a crystal of molecules, the gap in r²SCAN+rVV10 was typically 35 to 45% narrower than by G₀W₀ in our tests."], "values": {"mean_charges_e": {"C": 0.11, "H": 0.11, "O": -1.21, "N": -1.34, "Cl": -0.27}, "charges_of_unlike_sites_e": {"C1": -0.04, "C2": -0.03, "C3": -0.05, "C4": 0.39, "C5": 0.69, "C6": 0.0, "C7": 0.61, "C8": 0.0, "C9": -0.01, "C10": 0.05, "C11": 0.01, "C12": -0.02, "C13": -0.01, "C14": -0.05, "H1": 0.08, "H2": 0.07, "H3": 0.63, "H4": 0.09, "H5": 0.09, "H6": 0.08, "H7": 0.09, "H8": 0.03, "H9": 0.02, "H10": 0.02, "H11": 0.04, "H12": 0.06}, "mean_basin_volumes_Å3": {"C": 10.0, "H": 6.0, "O": 16.9, "N": 15.3, "Cl": 31.4}}, "structure": {"cell": {"a": 13.714, "b": 6.735, "c": 6.026, "beta": 95.99}, "sites": [["C", "2a", 0, 0.1689, 0], ["C", "2a", 0.0162, 0.3295, 0.4263], ["C", "2a", 0.0917, 0.1874, 0.1189], ["C", "2a", 0.1006, 0.2694, 0.3336], ["C", "2a", 0.2709, 0.3097, 0.3731], ["C", "2a", 0.3652, 0.2864, 0.5005], ["C", "2a", 0.3724, 0.2133, 0.7222], ["C", "2a", 0.4512, 0.322, 0.3997], ["C", "2a", 0.4647, 0.1743, 0.8346], ["C", "2a", 0.5414, 0.2826, 0.5149], ["C", "2a", 0.5489, 0.2086, 0.7321], ["C", "2a", 0.8168, 0.2069, 0.9591], ["C", "2a", 0.9152, 0.2311, 0.0896], ["C", "2a", 0.9251, 0.3122, 0.3042], ["H", "2a", 0.0232, 0.3918, 0.593], ["H", "2a", 0.1562, 0.1321, 0.0495], ["H", "2a", 0.2343, 0.2139, 0.7107], ["H", "2a", 0.2699, 0.3465, 0.196], ["H", "2a", 0.446, 0.3776, 0.2301], ["H", "2a", 0.4694, 0.1147, 1.0022], ["H", "2a", 0.6202, 0.1765, 0.8195], ["H", "2a", 0.7852, 0.061, -0.0105], ["H", "2a", 0.7651, 0.3194, 1.0047], ["H", "2a", 0.8222, 0.2179, 0.78], ["H", "2a", 0.8604, 0.3627, 0.3775], ["H", "2a", 0.9939, 0.1031, 0.8349], ["O", "2a", 0.2923, 0.1798, 0.8249], ["N", "2a", 0.191, 0.2801, 0.4643], ["Cl", "2a", 0.6472, 0.316, 0.3829]], "relaxed_in": "r²SCAN+rVV10", "starting_structure": "a measured one from the Crystallography Open Database"}, "ground_state": {"method": "r²SCAN+rVV10", "program": "our DFT code", "energy_above_hull_meV_per_atom": 226, "magnetic_order": "none"}, "notes_on_the_results": {"notes": ["The remaining notes are on the crystal's structure and ground state.", "Its volume ends 7% smaller than in the measured structure from which it began. The calculation leaves out thermal and zero-point expansion."]}, "run_times": {"this_property": ["Our DFT code, r²SCAN+rVV10 single point with Bader charges (58 atoms, 72 k-points): 30 s on 16 vCPUs (AMD EPYC)."]}}